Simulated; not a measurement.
{"formula": "C6H11NO", "space_group": "C2/c", "property": "spin–orbit splittings at the band edges", "method": {"name": "r²SCAN with spin–orbit coupling", "program": "dft", "known_error": "In our tests on 11 semiconductors with no atom heavier than tellurium, r²SCAN's split-off energies were typically 5% under the measured ones (in Carrier and Wei, arXiv:cond-mat/0403409), while its gaps are usually too narrow, and its spin splittings have had only one test against measurement (Sakano et al., arXiv:1205.3005)."}, "notes": ["The bands, and so the gap, were made self-consistent with spin–orbit coupling, with no atom moved.", "The crystal has an inversion, which with time reversal keeps every level twofold, so no band's spins are split.", "Coordinates of k are in the reciprocal axes of the conventional cell.", "The remaining notes are on the crystal's structure and ground state.", "In a crystal of molecules, the gap in r²SCAN+rVV10 was typically 35 to 45% narrower than by G₀W₀ in our tests."], "values": {"r²SCAN_gap_without_the_coupling_eV": 4.96, "r²SCAN_gap_with_the_coupling_eV": 4.96, "valence_top_at": "Γ", "conduction_bottom_at": "zone-boundary point k = (1, 0, 0)", "valence_spin_splitting_meV": 0, "valence_spin_splitting_coefficient_α_eV_Å": 0, "conduction_spin_splitting_meV": 0, "conduction_spin_splitting_coefficient_α_eV_Å": 0}, "structure": {"cell": {"a": 18.391, "b": 7.46, "c": 9.505, "beta": 110.78}, "sites": [["C", "8f", 0.0407, 0.2422, 0.0957], ["C", "8f", 0.0731, 0.3212, 0.9818], ["C", "8f", 0.09, 0.0884, 0.1898], ["C", "8f", 0.1519, 0.413, 0.0516], ["C", "8f", 0.1576, 0.1539, 0.3227], ["C", "8f", 0.2159, 0.2871, 0.1473], ["H", "8f", 0.0182, 0.1924, 0.463], ["H", "8f", 0.0311, 0.4169, 0.9102], ["H", "8f", 0.0355, 0.3476, 0.1718], ["H", "8f", 0.0551, 0.0048, 0.2353], ["H", "8f", 0.0786, 0.2129, 0.9081], ["H", "8f", 0.111, 0.0047, 0.1175], ["H", "8f", 0.1475, 0.4726, 0.6205], ["H", "8f", 0.1698, 0.4676, 0.9619], ["H", "8f", 0.2136, 0.1614, 0.0863], ["H", "8f", 0.2272, 0.1531, 0.8328], ["H", "8f", 0.2419, 0.2063, 0.6118], ["O", "8f", 0.1612, 0.1222, 0.4539], ["N", "8f", 0.2128, 0.249, 0.2956]], "relaxed_in": "r²SCAN+rVV10", "starting_structure": "a measured one from the Crystallography Open Database"}, "ground_state": {"method": "r²SCAN+rVV10", "program": "dft", "energy_above_hull_meV_per_atom": 86, "magnetic_order": "none"}, "notes_on_the_results": {"notes": ["Without the coupling, neither edge is a threefold level that lies clear of the other bands, so no split-off energy is given.", "The remaining notes are on the crystal's structure and ground state.", "Its volume ends 8% smaller than in the measured structure from which it began. The calculation leaves out thermal and zero-point expansion."]}, "run_times": {"this_property": ["r²SCAN single point, 2 runs (76 atoms): 7 s (16 k-points) and 13 s (60 k-points) on 16 vCPUs (AMD EPYC).", "r²SCAN single point with band energies, 2 runs (76 atoms, 16 k-points): 9 s (bands at 10 k-points) and 28 s (bands at 52 k-points) on 16 vCPUs (AMD EPYC).", "r²SCAN+SOC single point with band energies (76 atoms, 16 k-points, with a search for the band edges): 25 min on 16 vCPUs (AMD EPYC).", "Together these used 6.8 vCPU-hours."]}}